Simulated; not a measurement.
{"material": "amorphous Al₀.₆P₀.₄O₁.₉ on InGaP₂", "family": "amorphous insulators on silicon, germanium and other cubic channels", "design": {"channel": "InGaP2", "host": "Al", "guest": "P", "share": 0.4, "nitrogen": 0}, "what": "one periodic stack of amorphous Al₀.₆P₀.₄O₁.₉ and InGaP₂(001), with two interfaces", "formula": "Al30Ga24In24O107P60", "method": "A stack is periodic, with two abrupt interfaces on InGaP₂(001), and has no native oxide, interlayer, hydrogen or fixed charge. Both of the channel's faces end in Ga and In. The insulator has just enough extra anions to take the electrons of the faces' cut bonds. The channel is an unstrained, ordered cell of eight atoms, and not a random alloy. The insulator was melted and quenched between the faces by the learned potential PET-MAD, with every mass set to 25 u, under restraints that keep the channel whole, its back bonds free of anions, the anions apart and the film unpolarised. Then r²SCAN relaxed it for up to about eight steps at one k-point, with the channel's inner planes held, and lined up the two sides by the potentials at their atoms. The insulator's edges are medians over 5 cells of the glass alone, which PET-MAD quenched and r²SCAN relaxed. They are from PBE0 with 1/ε∞ of exact exchange, in one snapshot of PET-MAD's zero-point and 300 K vibrations. The channel's edges are HSE06's at r²SCAN's lattice, with the valence edge raised as spin–orbit coupling raises r²SCAN's. The code is our DFT code, but for the channel's lattice and spin–orbit shift and the glass's ε∞, which are VASP's.", "check_against_measurements": {"summary": "This method failed its check, against internal photoemission from one group on 12 channels and photoemission from seven groups on silicon. Between channels, a change in the insulator's conduction edge over the channel's valence edge was 0.68 eV off (root mean square), where 0.5 was allowed and predicting no change gives 0.70. A change of insulator was 0.69 eV off for electrons, against 0.64, and 0.87 for holes, against 0.92. Without silica, both were about twice as far off as predicting no change. Against internal photoemission, the conduction edges of insulators other than silica lay 0.5 eV too low on silicon, on average, and 0.5 eV too high on germanium. Barriers for holes were 0.7 eV too high on average, and Al₂O₃'s and HfO₂'s on silicon 0.9 to 2.3 eV too high. Nine of the alloy channels weren't compared, SiGe among them. The channel's gap, which the barrier for electrons subtracts, is unchecked, as are the density, the permittivity and the bonds.", "properties": {}}, "caveats": ["The potential feels no long-range field, and it sets where the ions near the interface end up, and so the interface's dipole. Melting eight pairs again in r²SCAN moved their mean barriers by up to 0.7 eV, and the standard errors leave that out.", "A stack has a gap if r²SCAN gives it over 0.3 eV at its one k-point. The others are averaged in, and the mean is unsound if they are the majority.", "By our own rule, a cell is partly crystallised if its cations' strongest Bragg peak is over half a perfect crystal's. Glassy ones have 0.15 to 0.4 of it, and some lie between.", "The hybrid's gaps of these glasses can miss those of real films by about 2 eV either way. Silica's is 9.9 eV against a measured 8.9 (Afanas'ev and Stesmans, 2000)."], "this_stack": {"electron_barrier_ev": 2.094, "hole_barrier_ev": 4.785, "r2scan_gap_at_one_k_point_ev": 1.887}, "mean_of_all_stacks": {"electron_barrier_ev": 3.398, "hole_barrier_ev": 3.482, "percent_with_a_gap": 90.0}, "partly_crystallised": false, "strongest_bragg_peak_of_the_cations": 0.226, "mean_atom_of_the_channel_faces": {"bonds_to_insulator_anions": 2.25, "bonds_to_insulator_cations": 0.312, "bonds_along_the_face": 0.0, "share_with_under_four_bonds": 0.0}, "largest_force_left_ev_angstrom": 0.108, "quench_ps": 13.8, "structure_from_learned_potential": {"lattice_angstrom": [[11.355, 0.0, 0.0], [0.0, 11.355, 0.0], [0.0, 0.0, 33.591]], "sites_fractional": [["Ga", 0.0168, 0.0142, 0.418], ["In", 0.2586, 0.2464, 0.4201], ["Ga", 0.0044, 0.4905, 0.4147], ["In", 0.3001, 0.802, 0.4238], ["Ga", 0.5175, 0.0029, 0.4137], ["In", 0.7399, 0.2568, 0.4107], ["Ga", 0.4645, 0.4939, 0.4258], ["In", 0.7507, 0.7384, 0.4323], ["P", 0.1218, 0.366, 0.3763], ["P", 0.394, 0.1307, 0.3766], ["P", 0.1231, 0.8736, 0.3822], ["P", 0.3793, 0.6329, 0.3819], ["P", 0.6015, 0.3938, 0.3797], ["P", 0.8844, 0.123, 0.3777], ["P", 0.6222, 0.8553, 0.3793], ["P", 0.8896, 0.6368, 0.3827], ["Ga", 0.0012, 0.2476, 0.3367], ["In", 0.2527, 0.0039, 0.3377], ["Ga", 0.0023, 0.754, 0.3386], ["In", 0.2504, 0.5023, 0.3378], ["Ga", 0.5012, 0.2576, 0.3366], ["In", 0.7468, 0.9928, 0.3383], ["Ga", 0.5015, 0.7469, 0.3372], ["In", 0.754, 0.5094, 0.3396], ["P", 0.1144, 0.125, 0.2958], ["P", 0.3856, 0.375, 0.2958], ["P", 0.1144, 0.625, 0.2958], ["P", 0.3856, 0.875, 0.2958], ["P", 0.6144, 0.125, 0.2958], ["P", 0.8856, 0.375, 0.2958], ["P", 0.6144, 0.625, 0.2958], ["P", 0.8856, 0.875, 0.2958], ["Ga", 0.0, 0.0, 0.2535], ["In", 0.25, 0.25, 0.2535], ["Ga", 0.0, 0.5, 0.2535], ["In", 0.25, 0.75, 0.2535], ["Ga", 0.5, 0.0, 0.2535], ["In", 0.75, 0.25, 0.2535], ["Ga", 0.5, 0.5, 0.2535], ["In", 0.75, 0.75, 0.2535], ["P", 0.1144, 0.375, 0.2113], ["P", 0.3856, 0.125, 0.2113], ["P", 0.1144, 0.875, 0.2113], ["P", 0.3856, 0.625, 0.2113], ["P", 0.6144, 0.375, 0.2113], ["P", 0.8856, 0.125, 0.2113], ["P", 0.6144, 0.875, 0.2113], ["P", 0.8856, 0.625, 0.2113], ["Ga", 0.0, 0.25, 0.169], ["In", 0.25, 0.0, 0.169], ["Ga", 0.0, 0.75, 0.169], ["In", 0.25, 0.5, 0.169], ["Ga", 0.5, 0.25, 0.169], ["In", 0.75, 0.0, 0.169], ["Ga", 0.5, 0.75, 0.169], ["In", 0.75, 0.5, 0.169], ["P", 0.1144, 0.125, 0.1268], ["P", 0.3856, 0.375, 0.1268], ["P", 0.1144, 0.625, 0.1268], ["P", 0.3856, 0.875, 0.1268], ["P", 0.6144, 0.125, 0.1268], ["P", 0.8856, 0.375, 0.1268], ["P", 0.6144, 0.625, 0.1268], ["P", 0.8856, 0.875, 0.1268], ["Ga", 0.0073, 0.9945, 0.0856], ["In", 0.253, 0.2475, 0.0847], ["Ga", 0.9977, 0.4968, 0.0848], ["In", 0.2487, 0.7541, 0.0833], ["Ga", 0.5056, 0.0026, 0.0826], ["In", 0.7486, 0.2539, 0.0816], ["Ga", 0.4964, 0.5054, 0.0841], ["In", 0.7498, 0.7497, 0.0823], ["P", 0.1187, 0.3764, 0.045], ["P", 0.3908, 0.1283, 0.0419], ["P", 0.1299, 0.8931, 0.041], ["P", 0.3785, 0.624, 0.0412], ["P", 0.6165, 0.3948, 0.0403], ["P", 0.8996, 0.1246, 0.0436], ["P", 0.6165, 0.8801, 0.0353], ["P", 0.8839, 0.6161, 0.0403], ["Ga", 0.0452, 0.2233, 0.0027], ["In", 0.2838, 0.0255, 0.9849], ["Ga", 0.0274, 0.7373, 0.0111], ["In", 0.2328, 0.503, 0.9976], ["Ga", 0.4747, 0.2884, 0.0048], ["In", 0.8003, 0.9744, 0.0012], ["Ga", 0.4811, 0.7507, 0.9962], ["In", 0.711, 0.5461, 0.9917], ["O", 0.9065, 0.2522, 0.5817], ["Al", 0.66, 0.0481, 0.5596], ["O", 0.1611, 0.969, 0.5998], ["O", 0.919, 0.808, 0.9732], ["Al", 0.7342, 0.5428, 0.6717], ["O", 0.4068, 0.5199, 0.9114], ["O", 0.5804, 0.5895, 0.6812], ["O", 0.4916, 0.7869, 0.4976], ["O", 0.6794, 0.8916, 0.5537], ["P", 0.1318, 0.0406, 0.6369], ["O", 0.8311, 0.8275, 0.6131], ["O", 0.5568, 0.2127, 0.9643], ["O", 0.9456, 0.3303, 0.9761], ["O", 0.6081, 0.8036, 0.6611], ["Al", 0.8035, 0.1405, 0.8179], ["O", 0.8071, 0.2413, 0.9275], ["O", 0.0635, 0.5351, 0.8527], ["P", 0.4888, 0.1689, 0.9269], ["O", 0.5808, 0.0376, 0.5097], ["O", 0.1111, 0.539, 0.4509], ["O", 0.7968, 0.6773, 0.5396], ["O", 0.7687, 0.6928, 0.766], ["O", 0.9111, 0.852, 0.8991], ["Al", 0.1109, 0.6589, 0.7351], ["O", 0.4078, 0.0665, 0.937], ["O", 0.534, 0.253, 0.7465], ["O", 0.1092, 0.1302, 0.4388], ["O", 0.4755, 0.3125, 0.6776], ["O", 0.1114, 0.5784, 0.5366], ["Al", 0.2225, 0.7682, 0.9465], ["Al", 0.9202, 0.166, 0.5363], ["O", 0.8472, 0.4752, 0.5151], ["P", 0.7889, 0.2257, 0.6085], ["O", 0.3528, 0.3375, 0.7929], ["O", 0.4358, 0.7381, 0.7032], ["O", 0.4146, 0.6441, 0.545], ["P", 0.6685, 0.2411, 0.7574], ["P", 0.1612, 0.4377, 0.6815], ["P", 0.4151, 0.1742, 0.5663], ["O", 0.4915, 0.6932, 0.879], ["O", 0.1119, 0.3845, 0.5737], ["O", 0.8803, 0.3961, 0.4313], ["O", 0.2356, 0.8026, 0.6738], ["O", 0.1777, 0.3665, 0.7191], ["O", 0.1846, 0.4563, 0.939], ["P", 0.0144, 0.1488, 0.7557], ["O", 0.6486, 0.8439, 0.8797], ["Al", 0.042, 0.3032, 0.6117], ["O", 0.1259, 0.5625, 0.6938], ["P", 0.4625, 0.2175, 0.7087], ["Al", 0.326, 0.3856, 0.924], ["O", 0.0913, 0.1627, 0.6227], ["O", 0.3897, 0.3695, 0.4497], ["O", 0.0347, 0.9782, 0.6597], ["Al", 0.3982, 0.3616, 0.6343], ["Al", 0.3999, 0.5919, 0.5933], ["O", 0.1447, 0.6712, 0.9784], ["Al", 0.7322, 0.178, 0.8889], ["O", 0.9379, 0.8764, 0.537], ["O", 0.9631, 0.3793, 0.9031], ["O", 0.7902, 0.047, 0.8596], ["O", 0.3641, 0.2453, 0.6019], ["O", 0.3345, 0.1968, 0.7255], ["O", 0.7533, 0.0986, 0.6022], ["Al", 0.1045, 0.4388, 0.8949], ["O", 0.4619, 0.8809, 0.8373], ["Al", 0.641, 0.4559, 0.5899], ["Al", 0.2379, 0.3003, 0.7617], ["O", 0.6817, 0.1368, 0.7857], ["O", 0.4838, 0.4604, 0.6041], ["O", 0.2782, 0.7001, 0.9018], ["O", 0.4846, 0.0939, 0.6925], ["O", 0.3634, 0.3739, 0.977], ["O", 0.8311, 0.8857, 0.7004], ["Al", 0.3348, 0.0451, 0.7024], ["O", 0.4433, 0.2605, 0.5318], ["O", 0.0373, 0.7533, 0.4825], ["O", 0.821, 0.7821, 0.8302], ["O", 0.722, 0.8671, 0.4711], ["O", 0.1495, 0.1429, 0.9739], ["O", 0.1569, 0.4227, 0.7983], ["Al", 0.7654, 0.8101, 0.6573], ["O", 0.1362, 0.1847, 0.7697], ["P", 0.7436, 0.6881, 0.8107], ["P", 0.9669, 0.8892, 0.9389], ["O", 0.5974, 0.6702, 0.9707], ["O", 0.7123, 0.6011, 0.4748], ["P", 0.5209, 0.7027, 0.6679], ["Al", 0.9841, 0.9188, 0.704], ["O", 0.397, 0.9384, 0.4419], ["Al", 0.3478, 0.3379, 0.4994], ["Al", 0.1817, 0.0192, 0.5515], ["Al", 0.6797, 0.1269, 0.4834], ["O", 0.6463, 0.5142, 0.5411], ["O", 0.9375, 0.4211, 0.8041], ["O", 0.1485, 0.9102, 0.5158], ["O", 0.339, 0.5706, 0.8426], ["Al", 0.8502, 0.7435, 0.7257], ["O", 0.4703, 0.5763, 0.4755], ["O", 0.6357, 0.1022, 0.4336], ["O", 0.0052, 0.7718, 0.7255], ["O", 0.932, 0.1456, 0.792], ["O", 0.7812, 0.1089, 0.5262], ["O", 0.3193, 0.0882, 0.5519], ["O", 0.7728, 0.2722, 0.8464], ["Al", 0.6114, 0.8837, 0.5051], ["O", 0.73, 0.2152, 0.7186], ["O", 0.2322, 0.2496, 0.4844], ["O", 0.2888, 0.6998, 0.4847], ["O", 0.3442, 0.8356, 0.9712], ["O", 0.9664, 0.2331, 0.724], ["O", 0.1022, 0.8747, 0.9357], ["O", 0.6116, 0.7253, 0.8174], ["O", 0.805, 0.4421, 0.7009], ["O", 0.2516, 0.7179, 0.7434], ["Al", 0.7931, 0.8888, 0.8685], ["Al", 0.2919, 0.4227, 0.8297], ["O", 0.0698, 0.1171, 0.5344], ["Al", 0.8518, 0.3621, 0.4804], ["O", 0.0449, 0.6006, 0.7792], ["O", 0.9596, 0.2614, 0.4965], ["O", 0.2515, 0.548, 0.5928], ["Al", 0.8471, 0.3005, 0.6987], ["O", 0.7046, 0.3569, 0.7768], ["O", 0.2405, 0.0608, 0.663], ["O", 0.8045, 0.676, 0.6825], ["P", 0.0226, 0.8753, 0.5017], ["P", 0.187, 0.4879, 0.5584], ["O", 0.8444, 0.2506, 0.6487], ["O", 0.5898, 0.1323, 0.8977], ["O", 0.9144, 0.0096, 0.95], ["O", 0.756, 0.5615, 0.8261], ["O", 0.7252, 0.274, 0.4741], ["O", 0.5263, 0.112, 0.5801], ["O", 0.2352, 0.3722, 0.8751], ["O", 0.0218, 0.0228, 0.7396], ["P", 0.373, 0.6193, 0.8839], ["P", 0.0477, 0.4981, 0.8092], ["O", 0.732, 0.526, 0.6213], ["O", 0.793, 0.4581, 0.9431], ["O", 0.0607, 0.3869, 0.6552], ["Al", 0.8139, 0.8143, 0.5634], ["Al", 0.0951, 0.1885, 0.4866], ["P", 0.7494, 0.5705, 0.5174], ["P", 0.3068, 0.7944, 0.7104], ["P", 0.5462, 0.7986, 0.8538], ["Al", 0.1359, 0.6346, 0.4886], ["O", 0.3356, 0.9169, 0.7289], ["O", 0.4224, 0.2706, 0.9071], ["O", 0.9744, 0.9605, 0.4697], ["O", 0.4454, 0.6884, 0.6303], ["Al", 0.7896, 0.4085, 0.8179], ["O", 0.2769, 0.43, 0.6574], ["O", 0.6911, 0.3057, 0.5937], ["P", 0.4193, 0.6747, 0.501], ["P", 0.8774, 0.354, 0.9381], ["O", 0.28, 0.4447, 0.5287]]}, "structure_after_r2scan": {"lattice_angstrom": [[11.355, 0.0, 0.0], [0.0, 11.355, 0.0], [0.0, 0.0, 33.591]], "sites_fractional": [["Ga", 0.0143, 0.0092, 0.4198], ["In", 0.255, 0.243, 0.4223], ["Ga", 0.0015, 0.4854, 0.4161], ["In", 0.2977, 0.7993, 0.4246], ["Ga", 0.5142, 0.9987, 0.4144], ["In", 0.7362, 0.2518, 0.412], ["Ga", 0.4623, 0.489, 0.4292], ["In", 0.7454, 0.7321, 0.4335], ["P", 0.1203, 0.3627, 0.3775], ["P", 0.3919, 0.1295, 0.3781], ["P", 0.1209, 0.8701, 0.3834], ["P", 0.381, 0.6296, 0.3841], ["P", 0.5989, 0.3911, 0.3812], ["P", 0.8837, 0.1205, 0.3791], ["P", 0.6208, 0.852, 0.3802], ["P", 0.8884, 0.6343, 0.3842], ["Ga", 0.9996, 0.2457, 0.3369], ["In", 0.2507, 0.0021, 0.3384], ["Ga", 0.0002, 0.7513, 0.3388], ["In", 0.2498, 0.5011, 0.3387], ["Ga", 0.4996, 0.2557, 0.337], ["In", 0.7456, 0.9912, 0.3386], ["Ga", 0.5003, 0.7453, 0.3375], ["In", 0.7521, 0.507, 0.3403], ["P", 0.1144, 0.125, 0.2958], ["P", 0.3856, 0.375, 0.2958], ["P", 0.1144, 0.625, 0.2958], ["P", 0.3856, 0.875, 0.2958], ["P", 0.6144, 0.125, 0.2958], ["P", 0.8856, 0.375, 0.2958], ["P", 0.6144, 0.625, 0.2958], ["P", 0.8856, 0.875, 0.2958], ["Ga", 0.0, 0.0, 0.2535], ["In", 0.25, 0.25, 0.2535], ["Ga", 0.0, 0.5, 0.2535], ["In", 0.25, 0.75, 0.2535], ["Ga", 0.5, 0.0, 0.2535], ["In", 0.75, 0.25, 0.2535], ["Ga", 0.5, 0.5, 0.2535], ["In", 0.75, 0.75, 0.2535], ["P", 0.1144, 0.375, 0.2113], ["P", 0.3856, 0.125, 0.2113], ["P", 0.1144, 0.875, 0.2113], ["P", 0.3856, 0.625, 0.2113], ["P", 0.6144, 0.375, 0.2113], ["P", 0.8856, 0.125, 0.2113], ["P", 0.6144, 0.875, 0.2113], ["P", 0.8856, 0.625, 0.2113], ["Ga", 0.0, 0.25, 0.169], ["In", 0.25, 0.0, 0.169], ["Ga", 0.0, 0.75, 0.169], ["In", 0.25, 0.5, 0.169], ["Ga", 0.5, 0.25, 0.169], ["In", 0.75, 0.0, 0.169], ["Ga", 0.5, 0.75, 0.169], ["In", 0.75, 0.5, 0.169], ["P", 0.1144, 0.125, 0.1268], ["P", 0.3856, 0.375, 0.1268], ["P", 0.1144, 0.625, 0.1268], ["P", 0.3856, 0.875, 0.1268], ["P", 0.6144, 0.125, 0.1268], ["P", 0.8856, 0.375, 0.1268], ["P", 0.6144, 0.625, 0.1268], ["P", 0.8856, 0.875, 0.1268], ["Ga", 0.0065, 0.9943, 0.0857], ["In", 0.2523, 0.2474, 0.0852], ["Ga", 0.9968, 0.4962, 0.0853], ["In", 0.2499, 0.7522, 0.0837], ["Ga", 0.5045, 0.0013, 0.0833], ["In", 0.7484, 0.253, 0.0821], ["Ga", 0.4967, 0.5036, 0.0842], ["In", 0.7488, 0.7498, 0.0823], ["P", 0.1125, 0.3712, 0.0457], ["P", 0.386, 0.1226, 0.043], ["P", 0.1277, 0.8887, 0.0411], ["P", 0.375, 0.6179, 0.0413], ["P", 0.6135, 0.389, 0.0404], ["P", 0.8952, 0.1202, 0.0441], ["P", 0.6113, 0.8772, 0.0357], ["P", 0.8792, 0.6106, 0.0407], ["Ga", 0.0395, 0.2175, 0.0038], ["In", 0.2748, 0.0148, 0.9876], ["Ga", 0.0235, 0.7314, 0.0126], ["In", 0.2273, 0.4956, 0.9987], ["Ga", 0.4694, 0.2802, 0.0062], ["In", 0.7929, 0.9725, 0.0019], ["Ga", 0.477, 0.7447, 0.9969], ["In", 0.7067, 0.5398, 0.9921], ["O", 0.8995, 0.2405, 0.5833], ["Al", 0.6518, 0.0393, 0.5606], ["O", 0.1526, 0.959, 0.6015], ["O", 0.9126, 0.8027, 0.9758], ["Al", 0.7205, 0.5267, 0.6755], ["O", 0.3973, 0.5033, 0.9127], ["O", 0.5694, 0.5755, 0.6883], ["O", 0.4814, 0.7799, 0.5012], ["O", 0.6685, 0.8832, 0.5555], ["P", 0.1205, 0.0271, 0.6389], ["O", 0.818, 0.8143, 0.6152], ["O", 0.5507, 0.2029, 0.9656], ["O", 0.9335, 0.3205, 0.9776], ["O", 0.5982, 0.7865, 0.6652], ["Al", 0.7948, 0.1194, 0.8195], ["O", 0.7964, 0.229, 0.9287], ["O", 0.0533, 0.516, 0.8535], ["P", 0.4815, 0.1555, 0.9292], ["O", 0.5742, 0.0316, 0.511], ["O", 0.1068, 0.5305, 0.4535], ["O", 0.7863, 0.666, 0.5432], ["O", 0.7644, 0.6727, 0.7685], ["O", 0.8979, 0.8354, 0.9018], ["Al", 0.1036, 0.6429, 0.7369], ["O", 0.4029, 0.0528, 0.9403], ["O", 0.526, 0.2314, 0.7477], ["O", 0.1085, 0.1218, 0.4419], ["O", 0.4681, 0.2956, 0.679], ["O", 0.1067, 0.5639, 0.5385], ["Al", 0.2153, 0.7583, 0.9476], ["Al", 0.9134, 0.1572, 0.537], ["O", 0.8382, 0.4662, 0.5179], ["P", 0.7811, 0.2149, 0.6094], ["O", 0.3442, 0.3196, 0.7948], ["O", 0.426, 0.7272, 0.7077], ["O", 0.4045, 0.6412, 0.5495], ["P", 0.6611, 0.2195, 0.7582], ["P", 0.1523, 0.4206, 0.6838], ["P", 0.4068, 0.1602, 0.5677], ["O", 0.4813, 0.6751, 0.8796], ["O", 0.1056, 0.3735, 0.5773], ["O", 0.8763, 0.3927, 0.4332], ["O", 0.2238, 0.7887, 0.6787], ["O", 0.1662, 0.3509, 0.7218], ["O", 0.1749, 0.443, 0.9403], ["P", 0.0054, 0.1291, 0.757], ["O", 0.6335, 0.8291, 0.8788], ["Al", 0.033, 0.2904, 0.6138], ["O", 0.1226, 0.5471, 0.6958], ["P", 0.453, 0.2002, 0.7098], ["Al", 0.3157, 0.3696, 0.9262], ["O", 0.0805, 0.1504, 0.6263], ["O", 0.3893, 0.3625, 0.4528], ["O", 0.0225, 0.9627, 0.6607], ["Al", 0.3891, 0.3453, 0.6357], ["Al", 0.3891, 0.58, 0.5964], ["O", 0.1383, 0.662, 0.9797], ["Al", 0.7242, 0.1606, 0.8906], ["O", 0.9255, 0.8697, 0.5391], ["O", 0.9541, 0.3637, 0.9044], ["O", 0.7798, 0.0275, 0.8614], ["O", 0.3551, 0.2289, 0.6038], ["O", 0.3253, 0.1824, 0.7269], ["O", 0.7436, 0.0885, 0.6041], ["Al", 0.0953, 0.422, 0.8965], ["O", 0.4484, 0.8554, 0.8346], ["Al", 0.6289, 0.4448, 0.5916], ["Al", 0.2284, 0.2834, 0.7639], ["O", 0.6749, 0.115, 0.7862], ["O", 0.4719, 0.4466, 0.6062], ["O", 0.27, 0.6848, 0.9033], ["O", 0.4725, 0.0761, 0.6937], ["O", 0.3558, 0.3639, 0.9788], ["O", 0.8223, 0.8679, 0.7028], ["Al", 0.3231, 0.0298, 0.7048], ["O", 0.436, 0.2475, 0.5338], ["O", 0.024, 0.741, 0.4864], ["O", 0.8106, 0.7574, 0.834], ["O", 0.7142, 0.8561, 0.4738], ["O", 0.1473, 0.1398, 0.9755], ["O", 0.1478, 0.4011, 0.8004], ["Al", 0.7551, 0.793, 0.6596], ["O", 0.1266, 0.167, 0.771], ["P", 0.7354, 0.6655, 0.8129], ["P", 0.9588, 0.8788, 0.9402], ["O", 0.5926, 0.6633, 0.9713], ["O", 0.7044, 0.5933, 0.4773], ["P", 0.5106, 0.6868, 0.6728], ["Al", 0.9754, 0.9005, 0.705], ["O", 0.3978, 0.9317, 0.4443], ["Al", 0.3441, 0.3326, 0.502], ["Al", 0.1726, 0.0086, 0.5529], ["Al", 0.6736, 0.1211, 0.4847], ["O", 0.6367, 0.5041, 0.5433], ["O", 0.9288, 0.4006, 0.8046], ["O", 0.1366, 0.8982, 0.5186], ["O", 0.327, 0.5521, 0.8443], ["Al", 0.8422, 0.7262, 0.7278], ["O", 0.4584, 0.5677, 0.4806], ["O", 0.6338, 0.0956, 0.435], ["O", 0.997, 0.7543, 0.7272], ["O", 0.9231, 0.1234, 0.7933], ["O", 0.7738, 0.1013, 0.5281], ["O", 0.3119, 0.0737, 0.5532], ["O", 0.7645, 0.2518, 0.8474], ["Al", 0.6011, 0.8768, 0.5063], ["O", 0.7206, 0.1955, 0.7189], ["O", 0.2236, 0.2518, 0.4873], ["O", 0.2791, 0.6936, 0.4889], ["O", 0.3373, 0.8245, 0.9721], ["O", 0.9556, 0.2137, 0.7257], ["O", 0.0936, 0.8627, 0.9361], ["O", 0.6026, 0.7009, 0.8184], ["O", 0.7929, 0.4241, 0.7035], ["O", 0.2425, 0.7034, 0.7477], ["Al", 0.7811, 0.8691, 0.8707], ["Al", 0.2831, 0.4031, 0.8319], ["O", 0.0633, 0.1095, 0.5362], ["Al", 0.8464, 0.3566, 0.4818], ["O", 0.0375, 0.5791, 0.7801], ["O", 0.9531, 0.2542, 0.4982], ["O", 0.2393, 0.5407, 0.5973], ["Al", 0.8381, 0.2834, 0.7002], ["O", 0.697, 0.3345, 0.7779], ["O", 0.2272, 0.0441, 0.6662], ["O", 0.7947, 0.659, 0.685], ["P", 0.0108, 0.8651, 0.5038], ["P", 0.181, 0.4771, 0.562], ["O", 0.8365, 0.2395, 0.6498], ["O", 0.5811, 0.1181, 0.8995], ["O", 0.9101, 0.0015, 0.9497], ["O", 0.747, 0.5384, 0.8277], ["O", 0.7202, 0.268, 0.4761], ["O", 0.5176, 0.0982, 0.5822], ["O", 0.2248, 0.3538, 0.877], ["O", 0.0153, 0.0036, 0.7407], ["P", 0.3623, 0.6024, 0.8852], ["P", 0.0388, 0.4774, 0.8102], ["O", 0.71, 0.5168, 0.6253], ["O", 0.7838, 0.4469, 0.9433], ["O", 0.0496, 0.372, 0.6582], ["Al", 0.802, 0.8052, 0.565], ["Al", 0.0901, 0.1846, 0.4886], ["P", 0.7402, 0.5611, 0.5197], ["P", 0.2966, 0.7813, 0.715], ["P", 0.5341, 0.7781, 0.853], ["Al", 0.1288, 0.6269, 0.491], ["O", 0.3237, 0.9045, 0.7331], ["O", 0.4118, 0.2548, 0.9092], ["O", 0.9673, 0.9502, 0.4714], ["O", 0.434, 0.6686, 0.636], ["Al", 0.7816, 0.3867, 0.819], ["O", 0.2672, 0.4084, 0.6598], ["O", 0.685, 0.2969, 0.595], ["P", 0.4084, 0.6687, 0.505], ["P", 0.8669, 0.3418, 0.9392], ["O", 0.2818, 0.4326, 0.5357]]}, "definitions": "The barrier for holes is the channel's valence edge less the insulator's, and that for electrons is the insulator's conduction edge less the channel's. By our own rule, the glass's valence edge passes over one filled level for every 20 anions, which in oxides usually puts it 0.2 to 0.7 eV under the highest, and with nitrogen can put it further. Its conduction edge passes over up to as many empty levels that are spread over fewer than ten atoms.", "run_times": ["r²SCAN and HSE06 on the channel's crystal in our DFT code (8 atoms): 85 s on 16 vCPUs (Intel Xeon).", "melt, quench and vibrations of the glass with PET-MAD, 6 runs (116 atoms): 2,844 to 3,034 s each on 4 vCPUs (AMD EPYC).", "r²SCAN relaxation of the glass in our DFT code, with no result: 338 s on 16 vCPUs (AMD EPYC).", "r²SCAN relaxation of the glass in our DFT code, 5 runs (116 atoms): 113 to 223 s each on 16 vCPUs (AMD EPYC).", "levels of the glass in our DFT code, once with HSE06 and twice with dielectric-dependent PBE0, 5 runs (116 atoms): 289 to 526 s each on 16 vCPUs (AMD EPYC, Intel Xeon).", "melt and quench of the insulator on the channel with PET-MAD, 10 runs (245 atoms): 583 to 2,730 s each on 16 vCPUs (AMD EPYC, Intel Xeon).", "r²SCAN relaxation of the stack in our DFT code, 10 runs (245 atoms): 222 to 728 s each on 16 vCPUs (AMD EPYC, Intel Xeon)."]}